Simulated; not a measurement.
{"formula": "CsI", "space_group": "Pm-3m", "property": "sound speeds, the Debye temperature, and rough estimates of the thermal conductivity", "method": {"name": "Christoffel's equation for sound, starting from the crystal as relaxed in RPBE", "program": "dft", "run_in": "RPBE", "by_quantity": ["Debye temperature, longitudinal speed of sound, transverse speed of sound: RPBE, from the elastic constants"], "in_general": "The elastic constants, from strained cells in the ground state's own method, give the speeds and the Debye temperature. Cahill's model gives the conductivity of a glass, and Slack's formula a rough one for the crystal, with no scattering calculated and the anharmonicity guessed from Poisson's ratio. In our test on 51 measured crystals, with r²SCAN's elastic constants, Slack's was typically off by a factor of 2.6, either way. The ground state's own program gives the stresses. Our own scripts fit the elastic constants to them, and apply the published formulas."}, "structure": {"cell": {"a": 4.869}, "sites": [["Cs", "1a", 0, 0, 0], ["I", "1b", 0.5, 0.5, 0.5]], "relaxed_in": "RPBE", "starting_structure": "a measured one from the Crystallography Open Database"}, "values": {"longitudinal_sound_speed_of_a_polycrystal_in_km/s": 1.69, "shear_sound_speed_of_a_polycrystal_in_km/s": 0.89, "Debye_mean_of_the_sound_speeds_in_km/s": 0.91, "highest_sound_speed_in_any_direction_in_km/s": 2.13, "lowest_sound_speed_in_any_direction_in_km/s": 0.6, "acoustic_impedance_of_a_polycrystal_in_MRayl": 6.3, "Debye_temperature_from_the_elastic_constants_in_K": 70, "least_lattice_thermal_conductivity_at_300_K_by_Cahill's_model_in_W/(m_K)": 0.13, "lattice_thermal_conductivity_at_300_K_by_Slack's_formula_in_W/(m_K)": 0.3}, "notes_on_the_results": {"notes": ["Sound, from the elastic constants by the DFT code's RPBE: in a polycrystal 1.69 km/s lengthwise and 0.89 in shear, from a bulk modulus of 6.7 GPa, a shear modulus of 3.0 GPa and a density of 3.74 g/cm³. Its acoustic impedance is 6.3 MRayl.", "The three waves' speeds in km/s are 2.13, 0.60 and 0.60 along a. Over all directions they range from 0.60 to 2.13.", "Debye temperature: 70 K, from a mean speed of 0.91 km/s, which is over the single crystal's directions and weights the slowest waves most.", "Cahill's model gives 0.13 W/(m K) at 300 K for the conductivity that its lattice would have as a glass, which is roughly the least that it could have.", "Slack's formula gives 0.33 W/(m K) at 300 K, for 2 atoms in the primitive cell and a Grüneisen parameter of 1.83, which is only guessed from Poisson's ratio, 0.31. No scattering of phonons was calculated."]}, "run_times": {"this_calculation": ["RPBE relaxation in a fixed cell for the elastic constants, 2 runs (2 atoms, 256 k-points, 1 step): 2 s each on 4 vCPUs (Intel Xeon)."]}}